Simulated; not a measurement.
{"formula": "Tm2S3", "space_group": "Ia-3", "property": "relaxed structure and ground state", "method": {"name": "PBE", "program": "our DFT code", "in_general": "The crystal is relaxed with density functional theory in our DFT code, a plane-wave PAW code, using PBE, a GGA functional, with spin. DFT starts from a learned potential's guess (PET-MAD or PET-OMat) where that lies near the starting structure, and from the starting structure too where the guess goes far. A few collinear magnetic orders are tried wherever a moment survives, and the relaxation keeps the starting symmetry unless such an order lowers it. All this is at 0 K, for perfectly ordered crystals, without zero-point energy, spin–orbit coupling, a Hubbard U or long-range dispersion forces.", "caveats": ["Tm's empty 4f level may really lie below the conduction band, and narrow the gap.", "Holding 4f in the core can leave false steps in formation energy against La and Lu, which keep it in the valence. We haven't measured them in PBE. A frozen 4f shell overstates the lanthanides' contraction. In our r²SCAN tests against measured cells, insulators' volumes were typically 2% too large with Pr or Nd and 1 to 2% too small with Dy to Tm, against 0.5% too large with Y, La or Lu.", "Our PAW files hold the 4f electrons of Tm in the core, as those of a trivalent ion, so its 4f moments and levels are left out unless a method treats that shell by name."]}, "notes": ["Tm is calculated as trivalent, with its 4f electrons held in the core, so their moment and levels are left out. Its PAW file is pslibrary's, regenerated by Quantum ESPRESSO 7.5's atomic code with an added f projector that was set by agreement with VASP.", "Holding 4f in the core can leave false steps in formation energy against La and Lu, which keep it in the valence. We haven't measured them in PBE. A frozen 4f shell overstates the lanthanides' contraction. In our r²SCAN tests against measured cells, insulators' volumes were typically 2% too large with Pr or Nd and 1 to 2% too small with Dy to Tm, against 0.5% too large with Y, La or Lu. Tm's empty 4f level may really lie below the conduction band, and narrow the gap."], "structure": {"cell": {"a": 12.544}, "sites": [["Tm", "8a", 0, 0, 0], ["Tm", "24d", 0.2983, 0, 0.25], ["S", "48e", 0.0894, 0.1433, 0.6334]], "relaxed_in": "PBE", "starting_structure": "a measured one from the Crystallography Open Database", "before_relaxation": {"space_group": "Ia-3", "cell": {"a": 12.489}, "sites": [["Tm", "8a", 0, 0, 0], ["Tm", "24d", 0.2978, 0, 0.25], ["S", "48e", 0.0891, 0.1438, 0.6334]]}}, "values": {"volume_Å3_per_atom": 24.67, "density_g_per_cm3": 5.84, "formation_energy_eV_per_atom": -2.097, "band_gap_eV": 2.28, "least_direct_gap_eV": 2.28, "magnetic_order_without_4f_moments": "none"}, "measured": ["Measured at an unlisted temperature: a = 12.489 Å (Zhurnal Neorganicheskoi Khimii 35, 869, 1990; COD 1537163). The relaxed volume is 1.3% larger. In the measured cell, the relaxed fractional coordinates put every atom within 0.01 Å of its measured place."], "notes_on_the_results": {"notes": ["Relaxed Tm₂S₃: space group Ia-3, 40 atoms in the primitive cell, 24.67 Å³ per atom, 5.84 g/cm³", "Neighbours: Tm1 has 6 S at 2.70 Å [TmS₆ octahedron, angles 83 to 97°]. Tm2 has 6 S (4 at 2.71 and 2 at 2.72 Å). S has 4 Tm (1 at 2.70, 2 at 2.71 and 1 at 2.72 Å).", "Formation energy: −2.097 eV per atom, from hcp Tm (space group P6_3/mmc) and orthorhombic S₈ (space group Fddd).", "Magnetism: no moments survive from a start with parallel spins. Tm's 4f moment is left out, since its 4f electrons are held in the core.", "Band gap (PBE): 2.28 eV, direct, at Γ."]}, "run_times": {"this_calculation": ["The learned potential PET-OMat, first guess at the structure, which DFT may not use (40 atoms): 7 s on 4 vCPUs (Intel Xeon).", "Our DFT code, PBE single point, 2 runs (40 atoms): 18 s (4×4×4 k-mesh) and 36 s (3×3×3 k-mesh, spin-polarised) on 4 vCPUs (AMD EPYC).", "Our DFT code, PBE relaxation (40 atoms, 3×3×3 k-mesh, 8 steps): 48 s on 16 vCPUs (AMD EPYC).", "Our DFT code, PBE single point with band energies (40 atoms, 3×3×3 k-mesh, bands at 8 k-points): 9 s on 16 vCPUs (AMD EPYC).", "Our DFT code, PBE single point with band energies (40 atoms, 3×3×3 k-mesh, bands at 2 k-points): 16 s on 4 vCPUs (AMD EPYC).", "Together these used 20 vCPU-minutes."]}}